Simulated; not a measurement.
{"formula": "C7H12CuN5S3", "space_group": "P2_1/m", "property": "refractive index and optical absorption", "method": {"name": "r²SCAN+rVV10 by independent particles, moved to HSE06's gap, without excitons, local fields, phonons or spin–orbit coupling", "program": "dft", "known_error": "In our tests on three crystals of molecules or rare-gas atoms the refractive index was 6 to 9% too high, partly because their relaxed cells are denser than the measured ones."}, "notes": ["Local fields, which are strong in a molecule or a molecular ion, would lower the index most along its bonds, and can halve the birefringence.", "The onsets rest on HSE06's gap, which is too narrow in such crystals, and leave out excitons, which lower a real edge and so take back much of that error, or reverse it. In our two tests, that gap lay 0.3 and 0.4 eV above the measured edge of absorption.", "Coordinates of k are in the reciprocal axes of the conventional cell.", "The remaining notes are on the crystal's structure and ground state.", "r²SCAN+rVV10 puts Cu's and Ag's filled d levels too high, so such a compound's gap is typically 0.6 to 1.1 eV too narrow, and can close."], "structure": {"cell": {"a": 5.918, "b": 14.506, "c": 6.945, "beta": 101.44}, "sites": [["Cu", "2e", 0.1602, 0.25, 0.2601], ["C", "2e", 0.6909, 0.25, 0.005], ["C", "4f", 0.0204, 0.1128, 0.7411], ["C", "4f", 0.1412, 0.0336, 0.2771], ["C", "4f", 0.2126, 0.0402, 0.7943], ["N", "2e", 0.8361, 0.25, 0.1504], ["N", "4f", 0.0821, 0.5451, 0.8004], ["N", "4f", 0.1847, 0.5553, 0.317], ["H", "4f", 0.0059, 0.1562, 0.8666], ["H", "4f", 0.0456, 0.1569, 0.6197], ["H", "4f", 0.1535, 0.609, 0.8122], ["H", "4f", 0.3246, 0.0545, 0.9356], ["H", "4f", 0.3172, 0.0352, 0.6819], ["H", "4f", 0.3435, 0.5806, 0.3733], ["S", "2e", 0.5021, 0.25, 0.8033], ["S", "4f", 0.3452, 0.119, 0.3185]], "relaxed_in": "r²SCAN+rVV10", "starting_structure": "a measured one from the Crystallography Open Database"}, "values": {"refractive_index_at_long_wavelengths": 1.85, "electronic_permittivity": 3.41, "refractive_index_at_589_nm": 1.89, "refractive_index_at_589_nm_by_polarisation": {"at 30° from c": 1.69, "along b": 1.92, "at 41° from a": 2.05}, "birefringence_at_long_wavelengths": 0.323, "birefringence_at_589_nm": 0.362, "abbe_number": 25, "onset_of_direct_absorption_at_1_per_μm_eV": 4.49, "onset_above_band_gap_eV": 0.09, "onset_of_direct_absorption_at_10_per_μm_eV": 4.71, "direct_absorption_at_589_nm_per_μm": 0, "efficiency_of_an_ideal_solar_cell_0.5_μm_thick_by_direct_absorption_percent": 0.0}, "ground_state": {"method": "r²SCAN+rVV10", "program": "dft", "energy_above_hull_meV_per_atom": 140, "magnetic_order": "none"}, "notes_on_the_results": {"notes": ["Every transition is moved up by 1.12 eV, which makes the least direct gap 4.46 eV, as in HSE06. The band gap in HSE06 is 4.41 eV, and without phonons nothing is absorbed between the two.", "The transition across r²SCAN+rVV10's least direct gap, at a point near k = (0.05, 0, −0.45), is weak: its Kane energy 2|p|²/m is 0.02 eV, as a mean over polarisations. The first transition at that point whose mean Kane energy is 1 eV or more lies 1.14 eV higher.", "Some polarisation reaches 1 per μm at 4.47 eV, and at 4.68 eV all of them do, a spread of 0.21 eV. The first polarisation lies along b and the last at 38° from a, 90° apart.", "Up to 11 eV, the mean ε₂, smoothed by 0.1 eV, has peaks of 2.8 at 5.0 eV, 4.7 at 5.7 eV and 3.2 at 6.8 eV."]}, "run_times": {"this_property": ["HSE06 single point with band energies (56 atoms, 12 k-points, bands at 7 k-points): 20 s on 16 vCPUs (AMD EPYC).", "r²SCAN+rVV10 single point with independent-particle optics (56 atoms, 30 k-points, 241 bands, k·p interpolation between the k-points): 26 s on 16 vCPUs (AMD EPYC).", "r²SCAN+rVV10 single point with independent-particle optics (56 atoms, 30 k-points, 1 k-point for the optics, 80 empty bands): 24 s on 16 vCPUs (AMD EPYC).", "Together these used 19 vCPU-minutes."]}}